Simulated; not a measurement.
{"series": "Selective deposition: a molecule's loss from a layer of EtOH [ethanol] on each surface, by H₂ [hydrogen]", "what_changes": "the surface", "about": "These values are gathered from the members' own records, and the series may have further members that aren't given here. A pair of members is compared in the methods that have both. The methods disagree on it if two put it in opposite orders, each by more than any stated margin, and it's otherwise too close to tell if one is within that margin. Signs are counted likewise. A percentage is null where the mean size is within the margin. Agreement between methods doesn't show that they're right.", "quantities": [{"quantity": "the energy of the fastest reaction's top, from the reactants, in eV", "methods_and_checks": ["Each member is the first loss from one small, full layer, of a molecule from its better-held half (or of the nearest pairs, for a disulfide). A molecule's going back as it came is left out of the losses by heat. Which sorts were searched depends on what lies near those molecules, such as a proton of the face's, so a difference between members may be their packings' doing. A lower path, or another reaction altogether, may exist. Plane-wave PAW DFT on slabs in the DFT code. Learned potentials proposed the structures, r²SCAN+rVV10 converged them, and any other method is a single point on those. Energies have no zero-point terms. The fastest of the searched reactions is taken for each member, by transition-state theory at 250 °C and 10 Pa, so its sort can change along the series. No rate can exceed the gas's collisions with a site. A star marks what is bound to the surface, and an amorphous face is one small patch, whose sites may not be typical. A product can fall back until its by-product leaves, or until a further step uses it up, which is assumed to take a second. An H atom that splits off an arriving molecule on a metal is assumed not to return. This method's transition states missed our check against measurements: r²SCAN+rVV10 put 18 of 19, mostly of small molecules on silicon and metals, lower against the gas than experiments do, and was off by 0.38 eV on average (76% of their mean size, or 3.7 decades in a rate at 250 °C), and rev-vdW-DF2 by 0.30 eV (59%). A second check judged r²SCAN+rVV10's mean errors by pass marks that we fixed beforehand. Its measurements are mostly of small molecules, and its desorptions mostly of weakly bound ones, near 200 K. The 55 free-energy barriers to desorption from metals were 22% off, mostly too high, which passes, but is no better than guessing one value for all (rev-vdW-DF2 was 30% off, mostly too low, and misses). Without Au and Ag r²SCAN+rVV10's error is 32%, which would miss. The 31 on bare oxides and graphite were 18% off, which passes (rev-vdW-DF2 was 29% off, and misses). The 20 prefactors of desorption were 1.5 decades off, mostly too high, which only just passes, but is no better than guessing one value for all. The 16 free-energy barriers to a first reaction on metals were 26% off, mostly too low, which misses (rev-vdW-DF2 was 26% off, mostly too low, and misses). The 14 free-energy barriers to a layer's decomposition on metals were 51% off, mostly too high, which misses, and is no better than guessing one value for all (rev-vdW-DF2 was 50% off, and misses). The worst was four times too high, in a perfect layer that left its fragments no free site, and 3 more layers gave no value. The 10 chances that a precursor reacts at a collision were 4.2 decades off, too high in 8, which misses, and is no better than guessing one value for all (rev-vdW-DF2 was 4.0 decades off, too high in 8, and misses). About half of those references are our estimates from the dose that saturates a face, whereas the calculation is for its best site. The 12 chances that H₂ or CH₄ reacts at a collision with a metal were 1.6 decades off, too high in 12, which passes (rev-vdW-DF2 was 1.0 decades off, too high in 10, and passes). The 43 full layers' densities were 27% off, which misses. On metals the outcome was right for 42 of 43 molecules that react on heating, and 18 of 27 that leave whole, which misses. Another 5 of its slowest cases hadn't ended. No rate was checked for a precursor of Mo, Ru or Hf, on a native oxide, or for any precursor on a layer. These are calculated steps on ideal slabs, and no forecast of whether or where a film grows, even where the methods agree. A rule that we built on such steps called 22 of 50 published cases of selective deposition rightly (44%), where always saying “no selectivity” gets 25."], "members": [{"member": "Cu₂O(100) with 5.6 bridging OH per nm² (a model of copper's native oxide)", "note": "C₂H₅O* + H₂ → EtOH + H*.", "r²SCAN+rVV10": 1.06, "rev-vdW-DF2": 1.16, "optB88-vdW": 1.2, "HSE06-D3(BJ)": 1.13}, {"member": "a disordered RuO₂ layer on Ru(0001), with 3.8 OH per nm² (a model of ruthenium's native oxide)", "note": "C₂H₅O* + H₂ → EtOH + H*. Its top has no imaginary vibration among the atoms that were moved, so it's very flat, or needs more of the face to move. Its saddle is very loose, or another motion's. An estimate of a top's vibrations is raised by 0.07 eV at 500 K, which is the median excess of the calculated ones in like losses.", "r²SCAN+rVV10": 0.54, "rev-vdW-DF2": 0.56, "optB88-vdW": 0.48}, {"member": "amorphous Al₂O₃ with 7.2 OH per nm²", "note": "C₂H₅O* + H₂ → EtOH + H*. In r²SCAN+rVV10 its products lie 0.70 eV above that top, which can matter more to its rate. The layer is crowded, in that its weakest molecule gains 0.3 eV less than a lone one in r²SCAN+rVV10. Any one molecule's loss can relieve that, so a fast loss may only thin the layer.", "r²SCAN+rVV10": 1.39, "rev-vdW-DF2": 1.37, "optB88-vdW": 1.42, "HSE06-D3(BJ)": 1.42, "ωB97M-V": 1.57}, {"member": "amorphous HfO₂ with 6.7 OH per nm²", "note": "C₂H₅O* + H₂ → EtOH + H*. In r²SCAN+rVV10 its products lie 0.62 eV above that top, which can matter more to its rate.", "r²SCAN+rVV10": 1.03, "rev-vdW-DF2": 1.08, "optB88-vdW": 1.11, "HSE06-D3(BJ)": 1.03, "ωB97M-V": 1.11}, {"member": "amorphous MoO₃ with 4.1 OH per nm² (a model of molybdenum's native oxide)", "note": "C₂H₅O* + H₂ → EtOH + H*. In r²SCAN+rVV10 its products lie 0.37 eV above that top, which can matter more to its rate. D3's coefficients for Mo switch near these structures, by a step of about 0.17 eV for each such atom, so HSE06-D3(BJ)'s values are less sure. The layer is crowded, in that its weakest molecule gains 0.3 eV less than a lone one in r²SCAN+rVV10. Any one molecule's loss can relieve that, so a fast loss may only thin the layer.", "r²SCAN+rVV10": 1.4, "rev-vdW-DF2": 1.42, "optB88-vdW": 1.45, "HSE06-D3(BJ)": 1.52, "ωB97M-V": 1.58}, {"member": "amorphous SiO₂ with 4.1 OH per nm²", "note": "C₂H₅O* + H₂ → EtOH + H*. One of its bonds parts where no saddle was located, so its saddle is that of another stage.", "r²SCAN+rVV10": 2.14, "rev-vdW-DF2": 2.09, "optB88-vdW": 2.14, "HSE06-D3(BJ)": 2.12, "ωB97M-V": 2.24}, {"member": "amorphous Ta₂O₅ with 4.7 OH per nm²", "note": "C₂H₅O* + H₂ → EtOH + H*. A stretch of its way has no located saddle, and a higher one may lie there. Its top has no imaginary vibration among the atoms that were moved, so it's very flat, or needs more of the face to move. Where a top has no imaginary vibration, its softest one is taken as the reaction's. In r²SCAN+rVV10 its products lie 0.78 eV above that top, which can matter more to its rate. The layer is crowded, in that its weakest molecule gains 0.4 eV less than a lone one in r²SCAN+rVV10. Any one molecule's loss can relieve that, so a fast loss may only thin the layer.", "r²SCAN+rVV10": 1.16, "rev-vdW-DF2": 1.12, "optB88-vdW": 1.19, "HSE06-D3(BJ)": 1.11, "ωB97M-V": 1.31}, {"member": "amorphous TiO₂ with 4.1 OH per nm²", "note": "C₂H₅O* + H₂ → EtOH + H*. In r²SCAN+rVV10 its products lie 0.30 eV above that top, which can matter more to its rate. The layer is crowded, in that its weakest molecule gains 0.5 eV less than a lone one in r²SCAN+rVV10. Any one molecule's loss can relieve that, so a fast loss may only thin the layer.", "r²SCAN+rVV10": 1.26, "rev-vdW-DF2": 1.34, "optB88-vdW": 1.38, "HSE06-D3(BJ)": 1.23, "ωB97M-V": 1.37}, {"member": "amorphous WO₃ with 4.1 OH per nm² (a model of tungsten's native oxide)", "note": "C₂H₅O* + H₂ → EtOH + H*. D3's coefficients for W switch near these structures, by a step of about 0.13 eV for each such atom, so HSE06-D3(BJ)'s values are less sure. The layer is crowded, in that its weakest molecule gains 0.4 eV less than a lone one in r²SCAN+rVV10. Any one molecule's loss can relieve that, so a fast loss may only thin the layer.", "r²SCAN+rVV10": 1.88, "rev-vdW-DF2": 1.85, "optB88-vdW": 1.92, "HSE06-D3(BJ)": 1.88, "ωB97M-V": 2.03}, {"member": "bare C54-TiSi₂(001)", "note": "C₂H₅O* + H₂ → EtOH + H*. Bonds changed as its surface was relaxed, so that may differ from its description. Bonds other than its own changed too, and the energies include that. In r²SCAN+rVV10 its products lie 0.74 eV above that top, which can matter more to its rate. The layer is crowded, in that its weakest molecule gains 1.0 eV less than a lone one in r²SCAN+rVV10. Any one molecule's loss can relieve that, so a fast loss may only thin the layer.", "r²SCAN+rVV10": 0.82, "rev-vdW-DF2": 0.81, "optB88-vdW": 0.87}, {"member": "bare Cu(111)", "note": "C₂H₅O* + H₂ → EtOH + H*. Its cell is the wider one.", "r²SCAN+rVV10": 0.42, "rev-vdW-DF2": 0.46, "optB88-vdW": 0.51}, {"member": "bare Pt(111)", "note": "C₂H₅O* + H₂ → EtOH + H*. Its saddle is very loose, or another motion's. Its cell is the wider one. The layer is crowded, in that its weakest molecule gains up to 0.3 eV less than a lone one in r²SCAN+rVV10. Any one molecule's loss can relieve that, so a fast loss may only thin the layer.", "rev-vdW-DF2": 0.28, "optB88-vdW": 0.29}, {"member": "bare TiN(100)", "note": "C₂H₅O* + H₂ → EtOH + H*. In r²SCAN+rVV10 its products lie 1.69 eV above that top, which can matter more to its rate. Its cell is the wider one.", "r²SCAN+rVV10": 0.44, "rev-vdW-DF2": 0.51, "optB88-vdW": 0.56}, {"member": "bare W(110)", "note": "C₂H₅O* + H₂ → EtOH + H*. Its saddle is very loose, or another motion's. Its cell is the wider one. The layer is crowded, in that its weakest molecule gains 1.1 eV less than a lone one in r²SCAN+rVV10. Any one molecule's loss can relieve that, so a fast loss may only thin the layer.", "r²SCAN+rVV10": 0.42, "rev-vdW-DF2": 0.43, "optB88-vdW": 0.49}, {"member": "hydroxylated monoclinic ZrO₂(-111), with 4.5 bridging OH per nm²", "note": "C₂H₅O* + H₂ → EtOH + H*. In r²SCAN+rVV10 its products lie 0.83 eV above that top, which can matter more to its rate.", "r²SCAN+rVV10": 1.21, "rev-vdW-DF2": 1.24, "optB88-vdW": 1.29, "HSE06-D3(BJ)": 1.18, "ωB97M-V": 1.39}]}, {"quantity": "the fastest reaction's barrier from the bound molecule, in eV", "methods_and_checks": ["Each member is the first loss from one small, full layer, of a molecule from its better-held half (or of the nearest pairs, for a disulfide). A molecule's going back as it came is left out of the losses by heat. Which sorts were searched depends on what lies near those molecules, such as a proton of the face's, so a difference between members may be their packings' doing. A lower path, or another reaction altogether, may exist. Plane-wave PAW DFT on slabs in the DFT code. Learned potentials proposed the structures, r²SCAN+rVV10 converged them, and any other method is a single point on those. Energies have no zero-point terms. The fastest of the searched reactions is taken for each member, by transition-state theory at 250 °C and 10 Pa, so its sort can change along the series. No rate can exceed the gas's collisions with a site. A star marks what is bound to the surface, and an amorphous face is one small patch, whose sites may not be typical. A product can fall back until its by-product leaves, or until a further step uses it up, which is assumed to take a second. An H atom that splits off an arriving molecule on a metal is assumed not to return. This method's transition states missed our check against measurements: r²SCAN+rVV10 put 18 of 19, mostly of small molecules on silicon and metals, lower against the gas than experiments do, and was off by 0.38 eV on average (76% of their mean size, or 3.7 decades in a rate at 250 °C), and rev-vdW-DF2 by 0.30 eV (59%). A second check judged r²SCAN+rVV10's mean errors by pass marks that we fixed beforehand. Its measurements are mostly of small molecules, and its desorptions mostly of weakly bound ones, near 200 K. The 55 free-energy barriers to desorption from metals were 22% off, mostly too high, which passes, but is no better than guessing one value for all (rev-vdW-DF2 was 30% off, mostly too low, and misses). Without Au and Ag r²SCAN+rVV10's error is 32%, which would miss. The 31 on bare oxides and graphite were 18% off, which passes (rev-vdW-DF2 was 29% off, and misses). The 20 prefactors of desorption were 1.5 decades off, mostly too high, which only just passes, but is no better than guessing one value for all. The 16 free-energy barriers to a first reaction on metals were 26% off, mostly too low, which misses (rev-vdW-DF2 was 26% off, mostly too low, and misses). The 14 free-energy barriers to a layer's decomposition on metals were 51% off, mostly too high, which misses, and is no better than guessing one value for all (rev-vdW-DF2 was 50% off, and misses). The worst was four times too high, in a perfect layer that left its fragments no free site, and 3 more layers gave no value. The 10 chances that a precursor reacts at a collision were 4.2 decades off, too high in 8, which misses, and is no better than guessing one value for all (rev-vdW-DF2 was 4.0 decades off, too high in 8, and misses). About half of those references are our estimates from the dose that saturates a face, whereas the calculation is for its best site. The 12 chances that H₂ or CH₄ reacts at a collision with a metal were 1.6 decades off, too high in 12, which passes (rev-vdW-DF2 was 1.0 decades off, too high in 10, and passes). The 43 full layers' densities were 27% off, which misses. On metals the outcome was right for 42 of 43 molecules that react on heating, and 18 of 27 that leave whole, which misses. Another 5 of its slowest cases hadn't ended. No rate was checked for a precursor of Mo, Ru or Hf, on a native oxide, or for any precursor on a layer. These are calculated steps on ideal slabs, and no forecast of whether or where a film grows, even where the methods agree. A rule that we built on such steps called 22 of 50 published cases of selective deposition rightly (44%), where always saying “no selectivity” gets 25."], "members": [{"member": "Cu₂O(100) with 5.6 bridging OH per nm² (a model of copper's native oxide)", "note": "C₂H₅O* + H₂ → EtOH + H*.", "r²SCAN+rVV10": 1.1, "rev-vdW-DF2": 1.2, "optB88-vdW": 1.26, "HSE06-D3(BJ)": 1.19}, {"member": "a disordered RuO₂ layer on Ru(0001), with 3.8 OH per nm² (a model of ruthenium's native oxide)", "note": "C₂H₅O* + H₂ → EtOH + H*. Its top has no imaginary vibration among the atoms that were moved, so it's very flat, or needs more of the face to move. Its saddle is very loose, or another motion's. An estimate of a top's vibrations is raised by 0.07 eV at 500 K, which is the median excess of the calculated ones in like losses.", "r²SCAN+rVV10": 0.63, "rev-vdW-DF2": 0.66, "optB88-vdW": 0.62}, {"member": "amorphous Al₂O₃ with 7.2 OH per nm²", "note": "C₂H₅O* + H₂ → EtOH + H*. In r²SCAN+rVV10 its products lie 0.70 eV above that top, which can matter more to its rate. The layer is crowded, in that its weakest molecule gains 0.3 eV less than a lone one in r²SCAN+rVV10. Any one molecule's loss can relieve that, so a fast loss may only thin the layer.", "r²SCAN+rVV10": 1.47, "rev-vdW-DF2": 1.42, "optB88-vdW": 1.51, "HSE06-D3(BJ)": 1.5, "ωB97M-V": 1.67}, {"member": "amorphous HfO₂ with 6.7 OH per nm²", "note": "C₂H₅O* + H₂ → EtOH + H*. In r²SCAN+rVV10 its products lie 0.62 eV above that top, which can matter more to its rate.", "r²SCAN+rVV10": 1.17, "rev-vdW-DF2": 1.18, "optB88-vdW": 1.25, "HSE06-D3(BJ)": 1.16, "ωB97M-V": 1.3}, {"member": "amorphous MoO₃ with 4.1 OH per nm² (a model of molybdenum's native oxide)", "note": "C₂H₅O* + H₂ → EtOH + H*. In r²SCAN+rVV10 its products lie 0.37 eV above that top, which can matter more to its rate. D3's coefficients for Mo switch near these structures, by a step of about 0.17 eV for each such atom, so HSE06-D3(BJ)'s values are less sure. The layer is crowded, in that its weakest molecule gains 0.3 eV less than a lone one in r²SCAN+rVV10. Any one molecule's loss can relieve that, so a fast loss may only thin the layer.", "r²SCAN+rVV10": 1.55, "rev-vdW-DF2": 1.54, "optB88-vdW": 1.62, "HSE06-D3(BJ)": 1.67, "ωB97M-V": 1.77}, {"member": "amorphous SiO₂ with 4.1 OH per nm²", "note": "C₂H₅O* + H₂ → EtOH + H*. One of its bonds parts where no saddle was located, so its saddle is that of another stage.", "r²SCAN+rVV10": 2.24, "rev-vdW-DF2": 2.21, "optB88-vdW": 2.31, "HSE06-D3(BJ)": 2.24, "ωB97M-V": 2.36}, {"member": "amorphous Ta₂O₅ with 4.7 OH per nm²", "note": "C₂H₅O* + H₂ → EtOH + H*. A stretch of its way has no located saddle, and a higher one may lie there. Its top has no imaginary vibration among the atoms that were moved, so it's very flat, or needs more of the face to move. Where a top has no imaginary vibration, its softest one is taken as the reaction's. In r²SCAN+rVV10 its products lie 0.78 eV above that top, which can matter more to its rate. The layer is crowded, in that its weakest molecule gains 0.4 eV less than a lone one in r²SCAN+rVV10. Any one molecule's loss can relieve that, so a fast loss may only thin the layer.", "r²SCAN+rVV10": 1.25, "rev-vdW-DF2": 1.2, "optB88-vdW": 1.3, "HSE06-D3(BJ)": 1.22, "ωB97M-V": 1.42}, {"member": "amorphous TiO₂ with 4.1 OH per nm²", "note": "C₂H₅O* + H₂ → EtOH + H*. In r²SCAN+rVV10 its products lie 0.30 eV above that top, which can matter more to its rate. The layer is crowded, in that its weakest molecule gains 0.5 eV less than a lone one in r²SCAN+rVV10. Any one molecule's loss can relieve that, so a fast loss may only thin the layer.", "r²SCAN+rVV10": 1.35, "rev-vdW-DF2": 1.42, "optB88-vdW": 1.48, "HSE06-D3(BJ)": 1.34, "ωB97M-V": 1.48}, {"member": "amorphous WO₃ with 4.1 OH per nm² (a model of tungsten's native oxide)", "note": "C₂H₅O* + H₂ → EtOH + H*. D3's coefficients for W switch near these structures, by a step of about 0.13 eV for each such atom, so HSE06-D3(BJ)'s values are less sure. The layer is crowded, in that its weakest molecule gains 0.4 eV less than a lone one in r²SCAN+rVV10. Any one molecule's loss can relieve that, so a fast loss may only thin the layer.", "r²SCAN+rVV10": 1.97, "rev-vdW-DF2": 1.95, "optB88-vdW": 2.06, "HSE06-D3(BJ)": 2.0, "ωB97M-V": 2.14}, {"member": "bare C54-TiSi₂(001)", "note": "C₂H₅O* + H₂ → EtOH + H*. Bonds changed as its surface was relaxed, so that may differ from its description. Bonds other than its own changed too, and the energies include that. In r²SCAN+rVV10 its products lie 0.74 eV above that top, which can matter more to its rate. The layer is crowded, in that its weakest molecule gains 1.0 eV less than a lone one in r²SCAN+rVV10. Any one molecule's loss can relieve that, so a fast loss may only thin the layer.", "r²SCAN+rVV10": 0.86, "rev-vdW-DF2": 0.85, "optB88-vdW": 0.94}, {"member": "bare Cu(111)", "note": "C₂H₅O* + H₂ → EtOH + H*. Its cell is the wider one.", "r²SCAN+rVV10": 0.44, "rev-vdW-DF2": 0.5, "optB88-vdW": 0.57}, {"member": "bare Pt(111)", "note": "C₂H₅O* + H₂ → EtOH + H*. Its saddle is very loose, or another motion's. Its cell is the wider one. The layer is crowded, in that its weakest molecule gains up to 0.3 eV less than a lone one in r²SCAN+rVV10. Any one molecule's loss can relieve that, so a fast loss may only thin the layer.", "rev-vdW-DF2": 0.35, "optB88-vdW": 0.39}, {"member": "bare TiN(100)", "note": "C₂H₅O* + H₂ → EtOH + H*. In r²SCAN+rVV10 its products lie 1.69 eV above that top, which can matter more to its rate. Its cell is the wider one.", "r²SCAN+rVV10": 0.47, "rev-vdW-DF2": 0.46, "optB88-vdW": 0.51}, {"member": "hydroxylated monoclinic ZrO₂(-111), with 4.5 bridging OH per nm²", "note": "C₂H₅O* + H₂ → EtOH + H*. In r²SCAN+rVV10 its products lie 0.83 eV above that top, which can matter more to its rate.", "r²SCAN+rVV10": 1.33, "rev-vdW-DF2": 1.34, "optB88-vdW": 1.43, "ωB97M-V": 1.54}]}, {"quantity": "the fastest reaction's effective free-energy barrier G at 250 °C and 10 Pa, in eV, such that its rate for a site is (kT/h) exp(−G/kT)", "methods_and_checks": ["Each member is the first loss from one small, full layer, of a molecule from its better-held half (or of the nearest pairs, for a disulfide). A molecule's going back as it came is left out of the losses by heat. Which sorts were searched depends on what lies near those molecules, such as a proton of the face's, so a difference between members may be their packings' doing. A lower path, or another reaction altogether, may exist. Plane-wave PAW DFT on slabs in the DFT code. Learned potentials proposed the structures, r²SCAN+rVV10 converged them, and any other method is a single point on those. Energies have no zero-point terms. The fastest of the searched reactions is taken for each member, by transition-state theory at 250 °C and 10 Pa, so its sort can change along the series. No rate can exceed the gas's collisions with a site. A star marks what is bound to the surface, and an amorphous face is one small patch, whose sites may not be typical. A product can fall back until its by-product leaves, or until a further step uses it up, which is assumed to take a second. An H atom that splits off an arriving molecule on a metal is assumed not to return. This method's transition states missed our check against measurements: r²SCAN+rVV10 put 18 of 19, mostly of small molecules on silicon and metals, lower against the gas than experiments do, and was off by 0.38 eV on average (76% of their mean size, or 3.7 decades in a rate at 250 °C), and rev-vdW-DF2 by 0.30 eV (59%). A second check judged r²SCAN+rVV10's mean errors by pass marks that we fixed beforehand. Its measurements are mostly of small molecules, and its desorptions mostly of weakly bound ones, near 200 K. The 55 free-energy barriers to desorption from metals were 22% off, mostly too high, which passes, but is no better than guessing one value for all (rev-vdW-DF2 was 30% off, mostly too low, and misses). Without Au and Ag r²SCAN+rVV10's error is 32%, which would miss. The 31 on bare oxides and graphite were 18% off, which passes (rev-vdW-DF2 was 29% off, and misses). The 20 prefactors of desorption were 1.5 decades off, mostly too high, which only just passes, but is no better than guessing one value for all. The 16 free-energy barriers to a first reaction on metals were 26% off, mostly too low, which misses (rev-vdW-DF2 was 26% off, mostly too low, and misses). The 14 free-energy barriers to a layer's decomposition on metals were 51% off, mostly too high, which misses, and is no better than guessing one value for all (rev-vdW-DF2 was 50% off, and misses). The worst was four times too high, in a perfect layer that left its fragments no free site, and 3 more layers gave no value. The 10 chances that a precursor reacts at a collision were 4.2 decades off, too high in 8, which misses, and is no better than guessing one value for all (rev-vdW-DF2 was 4.0 decades off, too high in 8, and misses). About half of those references are our estimates from the dose that saturates a face, whereas the calculation is for its best site. The 12 chances that H₂ or CH₄ reacts at a collision with a metal were 1.6 decades off, too high in 12, which passes (rev-vdW-DF2 was 1.0 decades off, too high in 10, and passes). The 43 full layers' densities were 27% off, which misses. On metals the outcome was right for 42 of 43 molecules that react on heating, and 18 of 27 that leave whole, which misses. Another 5 of its slowest cases hadn't ended. No rate was checked for a precursor of Mo, Ru or Hf, on a native oxide, or for any precursor on a layer. These are calculated steps on ideal slabs, and no forecast of whether or where a film grows, even where the methods agree. A rule that we built on such steps called 22 of 50 published cases of selective deposition rightly (44%), where always saying “no selectivity” gets 25."], "members": [{"member": "Cu₂O(100) with 5.6 bridging OH per nm² (a model of copper's native oxide)", "note": "C₂H₅O* + H₂ → EtOH + H*. In r²SCAN+rVV10 that rate is 10^-8.0 s⁻¹.", "r²SCAN+rVV10": 2.18, "rev-vdW-DF2": 2.28, "optB88-vdW": 2.32, "HSE06-D3(BJ)": 2.25}, {"member": "a disordered RuO₂ layer on Ru(0001), with 3.8 OH per nm² (a model of ruthenium's native oxide)", "note": "C₂H₅O* + H₂ → EtOH + H*. Its top has no imaginary vibration among the atoms that were moved, so it's very flat, or needs more of the face to move. Its saddle is very loose, or another motion's. An estimate of a top's vibrations is raised by 0.07 eV at 500 K, which is the median excess of the calculated ones in like losses. In r²SCAN+rVV10 that rate is 10^-3.3 s⁻¹.", "r²SCAN+rVV10": 1.7, "rev-vdW-DF2": 1.72, "optB88-vdW": 1.65}, {"member": "amorphous Al₂O₃ with 7.2 OH per nm²", "note": "C₂H₅O* + H₂ → EtOH + H*. In r²SCAN+rVV10 its products lie 0.70 eV above that top, which can matter more to its rate. In r²SCAN+rVV10 that rate is 10^-13.0 s⁻¹. The layer is crowded, in that its weakest molecule gains 0.3 eV less than a lone one in r²SCAN+rVV10. Any one molecule's loss can relieve that, so a fast loss may only thin the layer.", "r²SCAN+rVV10": 2.7, "rev-vdW-DF2": 2.57, "optB88-vdW": 2.74, "HSE06-D3(BJ)": 2.59, "ωB97M-V": 2.76}, {"member": "amorphous HfO₂ with 6.7 OH per nm²", "note": "C₂H₅O* + H₂ → EtOH + H*. In r²SCAN+rVV10 its products lie 0.62 eV above that top, which can matter more to its rate. In r²SCAN+rVV10 that rate is 10^-9.0 s⁻¹.", "r²SCAN+rVV10": 2.29, "rev-vdW-DF2": 2.23, "optB88-vdW": 2.37, "HSE06-D3(BJ)": 2.18, "ωB97M-V": 2.26}, {"member": "amorphous MoO₃ with 4.1 OH per nm² (a model of molybdenum's native oxide)", "note": "C₂H₅O* + H₂ → EtOH + H*. In r²SCAN+rVV10 its products lie 0.37 eV above that top, which can matter more to its rate. In r²SCAN+rVV10 that rate is 10^-11.9 s⁻¹. D3's coefficients for Mo switch near these structures, by a step of about 0.17 eV for each such atom, so HSE06-D3(BJ)'s values are less sure. The layer is crowded, in that its weakest molecule gains 0.3 eV less than a lone one in r²SCAN+rVV10. Any one molecule's loss can relieve that, so a fast loss may only thin the layer.", "r²SCAN+rVV10": 2.59, "rev-vdW-DF2": 2.61, "optB88-vdW": 2.64, "HSE06-D3(BJ)": 2.71, "ωB97M-V": 2.77}, {"member": "amorphous SiO₂ with 4.1 OH per nm²", "note": "C₂H₅O* + H₂ → EtOH + H*. One of its bonds parts where no saddle was located, so its saddle is that of another stage. In r²SCAN+rVV10 that rate is 10^-18.4 s⁻¹.", "r²SCAN+rVV10": 3.26, "rev-vdW-DF2": 3.21, "optB88-vdW": 3.27, "HSE06-D3(BJ)": 3.24, "ωB97M-V": 3.37}, {"member": "amorphous Ta₂O₅ with 4.7 OH per nm²", "note": "C₂H₅O* + H₂ → EtOH + H*. A stretch of its way has no located saddle, and a higher one may lie there. Its top has no imaginary vibration among the atoms that were moved, so it's very flat, or needs more of the face to move. Where a top has no imaginary vibration, its softest one is taken as the reaction's. In r²SCAN+rVV10 its products lie 0.78 eV above that top, which can matter more to its rate. In r²SCAN+rVV10 that rate is 10^-12.0 s⁻¹. The layer is crowded, in that its weakest molecule gains 0.4 eV less than a lone one in r²SCAN+rVV10. Any one molecule's loss can relieve that, so a fast loss may only thin the layer.", "r²SCAN+rVV10": 2.6, "rev-vdW-DF2": 2.46, "optB88-vdW": 2.65, "HSE06-D3(BJ)": 2.42, "ωB97M-V": 2.62}, {"member": "amorphous TiO₂ with 4.1 OH per nm²", "note": "C₂H₅O* + H₂ → EtOH + H*. In r²SCAN+rVV10 its products lie 0.30 eV above that top, which can matter more to its rate. In r²SCAN+rVV10 that rate is 10^-10.2 s⁻¹. The layer is crowded, in that its weakest molecule gains 0.5 eV less than a lone one in r²SCAN+rVV10. Any one molecule's loss can relieve that, so a fast loss may only thin the layer.", "r²SCAN+rVV10": 2.42, "rev-vdW-DF2": 2.5, "optB88-vdW": 2.54, "HSE06-D3(BJ)": 2.39, "ωB97M-V": 2.53}, {"member": "amorphous WO₃ with 4.1 OH per nm² (a model of tungsten's native oxide)", "note": "C₂H₅O* + H₂ → EtOH + H*. In r²SCAN+rVV10 that rate is 10^-16.2 s⁻¹. D3's coefficients for W switch near these structures, by a step of about 0.13 eV for each such atom, so HSE06-D3(BJ)'s values are less sure. The layer is crowded, in that its weakest molecule gains 0.4 eV less than a lone one in r²SCAN+rVV10. Any one molecule's loss can relieve that, so a fast loss may only thin the layer.", "r²SCAN+rVV10": 3.04, "rev-vdW-DF2": 3.01, "optB88-vdW": 3.08, "HSE06-D3(BJ)": 3.03, "ωB97M-V": 3.18}, {"member": "bare C54-TiSi₂(001)", "note": "C₂H₅O* + H₂ → EtOH + H*. Bonds changed as its surface was relaxed, so that may differ from its description. Bonds other than its own changed too, and the energies include that. In r²SCAN+rVV10 its products lie 0.74 eV above that top, which can matter more to its rate. In r²SCAN+rVV10 that rate is 10^-8.3 s⁻¹. The layer is crowded, in that its weakest molecule gains 1.0 eV less than a lone one in r²SCAN+rVV10. Any one molecule's loss can relieve that, so a fast loss may only thin the layer.", "r²SCAN+rVV10": 2.22, "rev-vdW-DF2": 2.14, "optB88-vdW": 2.35}, {"member": "bare Cu(111)", "note": "C₂H₅O* + H₂ → EtOH + H*. In r²SCAN+rVV10 that rate is 10^-1.4 s⁻¹. Its cell is the wider one.", "r²SCAN+rVV10": 1.5, "rev-vdW-DF2": 1.54, "optB88-vdW": 1.6}, {"member": "bare Pt(111)", "note": "C₂H₅O* + H₂ → EtOH + H*. Its saddle is very loose, or another motion's. In r²SCAN+rVV10 that rate is 10^0.3 s⁻¹. Its cell is the wider one. The layer is crowded, in that its weakest molecule gains up to 0.3 eV less than a lone one in r²SCAN+rVV10. Any one molecule's loss can relieve that, so a fast loss may only thin the layer.", "rev-vdW-DF2": 1.38, "optB88-vdW": 1.39}, {"member": "bare TiN(100)", "note": "C₂H₅O* + H₂ → EtOH + H*. In r²SCAN+rVV10 its products lie 1.69 eV above that top, which can matter more to its rate. In r²SCAN+rVV10 that rate is 10^-13.4 s⁻¹. Its cell is the wider one.", "rev-vdW-DF2": 2.63, "optB88-vdW": 2.85}, {"member": "bare W(110)", "note": "C₂H₅O* + H₂ → EtOH + H*. Its saddle is very loose, or another motion's. In r²SCAN+rVV10 that rate is 10^-3.5 s⁻¹. Its cell is the wider one. The layer is crowded, in that its weakest molecule gains 1.1 eV less than a lone one in r²SCAN+rVV10. Any one molecule's loss can relieve that, so a fast loss may only thin the layer.", "r²SCAN+rVV10": 1.71, "rev-vdW-DF2": 1.58, "optB88-vdW": 1.63}, {"member": "hydroxylated monoclinic ZrO₂(-111), with 4.5 bridging OH per nm²", "note": "C₂H₅O* + H₂ → EtOH + H*. In r²SCAN+rVV10 its products lie 0.83 eV above that top, which can matter more to its rate. In r²SCAN+rVV10 that rate is 10^-12.9 s⁻¹.", "r²SCAN+rVV10": 2.69, "rev-vdW-DF2": 2.57, "HSE06-D3(BJ)": 2.55, "ωB97M-V": 2.72}]}]}